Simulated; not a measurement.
{"material": "monolayer TiS₃ on RhTe₂", "family": "contacts to monolayer semiconductors", "design": {"channel": "TiS3", "contact": "RhTe2", "face": null}, "system": "monolayer TiS₃ on RhTe₂", "channel": "TiS₃", "contact": "RhTe₂", "contact_structure": "1T", "contact_face": "(0001)", "method": "One unstrained sheet on a slab of the contact, relaxed in r²SCAN+rVV10 by our DFT code, with 0.1 eV of Gaussian smearing, from a structure that the learned potential PET-MAD had chosen and relaxed. The free sheet's HSE06 band edges, with spin–orbit shifts from r²SCAN in VASP, are placed by the electrostatic potential at the sheet's innermost atoms. The values are the cells' weighted mean.", "check_against_measurements": {"summary": "Against published spectra of 18 monolayers on clean conductors (such as those of Bruix et al.), hole barriers were 0.20 eV off (root mean square, and 0.64 at worst), and the change from one channel to another 0.13 eV off, while three monolayer transistors' electron barriers (Xing et al. and Liu et al.) were 0.16 to 0.63 eV under the calculated ones. The change from one contact to another is much less sure: in those spectra it was 0.23 eV off, no better than predicting no change (0.20), and in devices, mostly of thicker flakes that were calculated as one sheet, it was 0.34 eV off against 0.42, a gain that rests on one laboratory's series, with only 5 of 14 large calculated changes measured at half their size or more. One more measured contact gave no result, as its relaxation didn't settle. A later comparison, with one spectrum each of MoSSe, WSSe, PtTe₂, phosphorene, arsenene and PbI₂ (such as that of Sakano et al.), was worse: their hole barriers were 0.38 eV off (0.73 for phosphorene), and a change of channel 0.41 eV, against 0.73 for predicting none. Beyond those, only the dichalcogenides of Mo and W, PtSe₂, InSe and GaSe were compared. The other properties, the metallic compounds and most of the other contacts weren't.", "properties": {"electron barrier": {"bar": "missed, with an error of 0.23 eV in a change of contact in spectra, against 0.20 for predicting no change, though it met the bar in devices and, over all the spectra, for a change of channel", "least_change_taken_as_resolved": "0.45 eV"}, "hole barrier": {"bar": "missed, with an error of 0.23 eV in a change of contact in spectra, against 0.20 for predicting no change, though it met the bar in devices and, over all the spectra, for a change of channel", "least_change_taken_as_resolved": "0.45 eV"}}, "failed": {"a barrier's change between two contacts, against spectra": "an error in a change of 0.23 eV, against a bar of 0.40 and 0.20 for predicting no change, though it beat that against devices"}}, "limits": "This is an ideal, clean and static contact to an undoped sheet, unlike a metal that is evaporated straight onto one. The free sheet's edges are moved rigidly, which leaves out the contact's screening of the gap and the mixing of their states. Barriers read from transistors can be far lower. Only pure Fe, Co and Ni have spin, and no charge density wave is looked for. The sheet can shift one thin slab's work function by up to about 0.3 eV.", "definitions": "The electron barrier is the sheet's conduction edge less the Fermi level, and the hole barrier the Fermi level less its valence edge. The spacing is between the two facing planes of atoms. The work of separation parts the two without letting either relax.", "free_sheet": {"structure": "ZrSe₃ type", "lattice_A": [3.401, 5.006], "ionisation_energy_eV": 5.817, "electron_affinity_eV": 4.702}, "values": {"electron_barrier_eV": 0.507, "hole_barrier_eV": 0.608, "work_function_of_slab_underside_eV": 5.169, "vacuum_level_change_on_adding_sheet_eV": 0.033, "rigid_work_of_separation_J_per_m2": 0.354, "spacing_between_outer_planes_A": 3.242}, "cells": [{"contact_thickness": "2 layers", "contact_strains": [0.0395, -0.0429], "area_A2": 119.18, "weight": 1, "values": {"electron_barrier_eV": 0.507, "hole_barrier_eV": 0.608, "work_function_of_slab_underside_eV": 5.169, "vacuum_level_change_on_adding_sheet_eV": 0.033, "rigid_work_of_separation_J_per_m2": 0.354, "spacing_between_outer_planes_A": 3.242}, "largest_force_eV_per_A": 0.028, "structure_from_learned_potential": {"cell_A": [[3.401, 10.012, 0.0], [-10.203, 5.006, 0.0], [0.0, 0.0, 31.169]], "symbols": ["Ti", "Ti", "S", "S", "S", "S", "S", "S", "Ti", "Ti", "S", "S", "S", "S", "S", "S", "Ti", "Ti", "S", "S", "S", "S", "S", "S", "Ti", "Ti", "S", "S", "S", "S", "S", "S", "Ti", "Ti", "S", "S", "S", "S", "S", "S", "Ti", "Ti", "S", "S", "S", "S", "S", "S", "Ti", "Ti", "S", "S", "S", "S", "S", "S", "Te", "Te", "Te", "Te", "Te", "Te", "Te", "Te", "Te", "Rh", "Rh", "Rh", "Rh", "Rh", "Rh", "Rh", "Rh", "Rh", "Te", "Te", "Te", "Te", "Te", "Te", "Te", "Te", "Te", "Te", "Te", "Te", "Te", "Te", "Te", "Te", "Te", "Te", "Rh", "Rh", "Rh", "Rh", "Rh", "Rh", "Rh", "Rh", "Rh", "Te", "Te", "Te", "Te", "Te", "Te", "Te", "Te", "Te"], "positions_A": [[-8.458, 5.511, 22.668], [-6.758, 8.015, 19.997], [-8.453, 6.999, 18.486], [-6.761, 6.525, 24.168], [-8.463, 9.035, 18.488], [-6.757, 9.498, 24.168], [-8.457, 8.014, 21.76], [-6.756, 5.512, 20.897], [-8.458, 10.517, 22.668], [-6.76, 13.02, 19.997], [-8.456, 12.0, 18.494], [-6.762, 11.531, 24.169], [-8.465, 14.037, 18.484], [-6.756, 14.504, 24.166], [-8.457, 13.021, 21.76], [-6.756, 10.519, 20.897], [-5.057, 5.512, 22.668], [-3.358, 8.017, 19.995], [-5.048, 6.996, 18.487], [-3.36, 6.525, 24.168], [-5.072, 9.032, 18.488], [-3.355, 9.498, 24.166], [-5.056, 8.014, 21.759], [-3.356, 5.513, 20.896], [-5.057, 10.517, 22.669], [-3.357, 13.024, 19.998], [-5.042, 12.006, 18.478], [-3.359, 11.53, 24.168], [-5.074, 14.042, 18.5], [-3.356, 14.504, 24.167], [-5.056, 13.018, 21.76], [-3.357, 10.519, 20.897], [-1.656, 0.506, 22.67], [0.044, 3.012, 19.997], [-1.642, 1.993, 18.484], [0.042, 1.519, 24.168], [-1.675, 4.028, 18.497], [0.045, 4.492, 24.166], [-1.655, 3.007, 21.76], [0.044, 0.507, 20.897], [-1.656, 5.511, 22.668], [0.044, 8.018, 19.998], [-1.644, 7.001, 18.482], [0.041, 6.524, 24.168], [-1.666, 9.036, 18.495], [0.045, 9.498, 24.168], [-1.656, 8.013, 21.759], [0.045, 5.512, 20.897], [-1.655, 10.517, 22.668], [0.043, 13.019, 19.999], [-1.656, 12.001, 18.494], [0.041, 11.531, 24.169], [-1.661, 14.037, 18.484], [0.046, 14.505, 24.166], [-1.656, 13.021, 21.761], [0.046, 10.519, 20.898], [0.029, 8.134, 15.287], [0.022, 4.255, 15.298], [0.025, 0.358, 15.329], [-3.378, 9.824, 15.316], [-3.374, 5.91, 15.319], [-3.371, 2.016, 15.285], [-6.775, 11.465, 15.302], [-6.771, 7.581, 15.285], [-6.776, 3.688, 15.291], [-2.24, 7.882, 13.922], [-2.227, 3.987, 13.903], [1.189, 10.091, 13.904], [-5.616, 9.541, 13.899], [-5.617, 5.641, 13.907], [-2.223, 11.767, 13.9], [1.183, 6.201, 13.899], [-9.034, 7.32, 13.914], [-5.64, 13.443, 13.919], [-1.079, 5.965, 12.534], [-1.075, 2.061, 12.528], [2.328, 8.172, 12.516], [-4.475, 7.616, 12.522], [-4.473, 3.723, 12.517], [-1.07, 9.84, 12.534], [-7.871, 9.282, 12.526], [-7.879, 5.397, 12.539], [-4.479, 11.526, 12.53], [0.0, 7.787, 9.808], [0.0, 3.894, 9.808], [0.0, 0.0, 9.808], [-3.401, 9.456, 9.808], [-3.401, 5.562, 9.808], [-3.401, 1.669, 9.808], [-6.802, 11.124, 9.808], [-6.802, 7.231, 9.808], [-6.802, 3.337, 9.808], [-2.267, 7.602, 8.421], [-2.267, 3.708, 8.421], [1.134, 9.827, 8.421], [-5.668, 9.27, 8.421], [-5.668, 5.377, 8.421], [-2.267, 11.495, 8.421], [1.134, 5.933, 8.421], [-9.07, 7.046, 8.421], [-5.668, 13.164, 8.421], [-1.134, 5.748, 7.0], [-1.134, 1.854, 7.0], [2.267, 7.972, 7.0], [-4.535, 7.416, 7.0], [-4.535, 3.523, 7.0], [-1.134, 9.641, 7.0], [-7.936, 9.085, 7.0], [-7.936, 5.191, 7.0], [-4.535, 11.31, 7.0]]}, "structure_after_dft": {"cell_A": [[3.401, 10.012, 0.0], [-10.203, 5.006, 0.0], [0.0, 0.0, 31.169]], "symbols": ["Ti", "Ti", "S", "S", "S", "S", "S", "S", "Ti", "Ti", "S", "S", "S", "S", "S", "S", "Ti", "Ti", "S", "S", "S", "S", "S", "S", "Ti", "Ti", "S", "S", "S", "S", "S", "S", "Ti", "Ti", "S", "S", "S", "S", "S", "S", "Ti", "Ti", "S", "S", "S", "S", "S", "S", "Ti", "Ti", "S", "S", "S", "S", "S", "S", "Te", "Te", "Te", "Te", "Te", "Te", "Te", "Te", "Te", "Rh", "Rh", "Rh", "Rh", "Rh", "Rh", "Rh", "Rh", "Rh", "Te", "Te", "Te", "Te", "Te", "Te", "Te", "Te", "Te", "Te", "Te", "Te", "Te", "Te", "Te", "Te", "Te", "Te", "Rh", "Rh", "Rh", "Rh", "Rh", "Rh", "Rh", "Rh", "Rh", "Te", "Te", "Te", "Te", "Te", "Te", "Te", "Te", "Te"], "positions_A": [[-8.459, 5.513, 22.658], [-6.758, 8.011, 20.001], [-8.456, 6.996, 18.495], [-6.759, 6.531, 24.158], [-8.45, 9.032, 18.489], [-6.757, 9.501, 24.159], [-8.46, 8.015, 21.768], [-6.757, 5.512, 20.889], [-8.458, 10.519, 22.659], [-6.758, 13.016, 19.994], [-8.466, 11.995, 18.51], [-6.758, 11.536, 24.161], [-8.462, 14.032, 18.486], [-6.756, 14.508, 24.159], [-8.454, 13.023, 21.769], [-6.757, 10.518, 20.888], [-5.056, 5.513, 22.66], [-3.357, 8.015, 19.994], [-5.056, 6.996, 18.499], [-3.357, 6.53, 24.161], [-5.071, 9.033, 18.5], [-3.355, 9.502, 24.16], [-5.054, 8.015, 21.768], [-3.357, 5.512, 20.887], [-5.057, 10.519, 22.66], [-3.356, 13.026, 19.999], [-5.04, 12.007, 18.483], [-3.356, 11.538, 24.159], [-5.065, 14.044, 18.503], [-3.356, 14.508, 24.159], [-5.058, 13.02, 21.767], [-3.357, 10.519, 20.888], [-1.655, 0.507, 22.66], [0.044, 3.014, 19.994], [-1.644, 1.994, 18.49], [0.045, 1.526, 24.159], [-1.672, 4.031, 18.503], [0.045, 4.497, 24.16], [-1.654, 3.008, 21.767], [0.044, 0.507, 20.886], [-1.657, 5.513, 22.659], [0.045, 8.017, 20.002], [-1.643, 7.0, 18.488], [0.044, 6.532, 24.158], [-1.653, 9.036, 18.498], [0.045, 9.502, 24.158], [-1.659, 8.014, 21.768], [0.044, 5.513, 20.889], [-1.656, 10.519, 22.659], [0.043, 13.014, 19.998], [-1.663, 11.996, 18.506], [0.044, 11.537, 24.159], [-1.651, 14.032, 18.483], [0.045, 14.507, 24.158], [-1.655, 13.022, 21.769], [0.046, 10.518, 20.889], [0.027, 8.13, 15.242], [0.019, 4.243, 15.25], [0.026, 0.354, 15.272], [-3.376, 9.816, 15.266], [-3.38, 5.906, 15.264], [-3.375, 2.014, 15.244], [-6.784, 11.468, 15.251], [-6.771, 7.577, 15.243], [-6.783, 3.681, 15.241], [-2.243, 7.874, 13.879], [-2.238, 3.98, 13.864], [1.179, 10.09, 13.871], [-5.626, 9.54, 13.87], [-5.631, 5.638, 13.867], [-2.232, 11.76, 13.867], [1.165, 6.193, 13.863], [-9.035, 7.313, 13.876], [-5.649, 13.438, 13.87], [-1.09, 5.943, 12.499], [-1.079, 2.046, 12.5], [2.312, 8.155, 12.49], [-4.485, 7.604, 12.498], [-4.485, 3.707, 12.489], [-1.08, 9.826, 12.502], [-7.88, 9.269, 12.497], [-7.889, 5.38, 12.5], [-4.485, 11.507, 12.5], [0.0, 7.787, 9.838], [0.0, 3.894, 9.838], [0.0, 0.0, 9.838], [-3.401, 9.456, 9.838], [-3.401, 5.562, 9.838], [-3.401, 1.669, 9.838], [-6.802, 11.124, 9.838], [-6.802, 7.231, 9.838], [-6.802, 3.337, 9.838], [-2.267, 7.602, 8.465], [-2.267, 3.708, 8.465], [1.134, 9.827, 8.465], [-5.668, 9.27, 8.465], [-5.668, 5.377, 8.465], [-2.267, 11.495, 8.465], [1.134, 5.933, 8.465], [-9.07, 7.046, 8.465], [-5.668, 13.164, 8.465], [-1.134, 5.748, 7.046], [-1.134, 1.854, 7.046], [2.267, 7.972, 7.046], [-4.535, 7.416, 7.046], [-4.535, 3.523, 7.046], [-1.134, 9.641, 7.046], [-7.936, 9.085, 7.046], [-7.936, 5.191, 7.046], [-4.535, 11.31, 7.046]]}}], "run_times": ["starting structure from the learned potential PET-MAD (110 atoms): 89 s on 16 vCPUs (AMD EPYC).", "r²SCAN+rVV10 relaxation in our DFT code (110 atoms): 492 s on 60 vCPUs (Intel Xeon).", "r²SCAN+rVV10 single point in our DFT code (110 atoms): 112 s on 60 vCPUs (AMD EPYC).", "r²SCAN+rVV10 single points on the whole and its two parts in our DFT code (110 atoms): 242 s on 60 vCPUs (Intel Xeon)."]}